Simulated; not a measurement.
{"formula": "RbAg2PSeS3", "space_group": "Cm", "property": "electric field gradients and quadrupole couplings", "method": {"name": "r²SCAN", "program": "dft", "known_error": "In our tests on 74 crystals, 83 quadrupole couplings of various elements lay typically 10% from the measured ones, and within 25% four times in five, though small ones can be far off."}, "notes": ["The gradients are for atoms at rest. Vzz is the tensor's principal value of largest size. A coupling is the size of eQVzz/h, for the isotope's tabulated quadrupole moment Q (Stone, IAEA, INDC(NDS)-0833, 2021). A site's number counts its element's sites in the structure's order.", "The remaining notes are on the crystal's structure and ground state.", "r²SCAN puts Cu's and Ag's filled d levels too high, so such a compound's gap is typically 0.6 to 1.1 eV too narrow, and can close."], "caution": "Some of these results are doubtful; see the notes after them.", "structure": {"cell": {"a": 8.478, "b": 9.489, "c": 6.314, "beta": 130.4}, "sites": [["Rb", "2a", 0, 0, 0], ["Ag", "4b", 0.0136, 0.2546, 0.5354], ["P", "2a", 0.5256, 0, 0.0423], ["Se", "2a", 0.1959, 0, 0.652], ["S", "2a", 0.5432, 0, 0.3828], ["S", "4b", 0.1619, 0.3211, 0.0434]], "relaxed_in": "r²SCAN", "starting_structure": "a calculated one from the Open Quantum Materials Database"}, "values": {"sites": {"Rb": {"Vzz_1e21_V_per_m2": 0.58, "asymmetry": 0.99, "isotope": "87Rb", "quadrupole_coupling_size_MHz": 1.87, "highest_NQR_line_MHz": 1.08}, "Ag": {"Vzz_1e21_V_per_m2": 7.57, "asymmetry": 0.22}, "P": {"Vzz_1e21_V_per_m2": -0.46, "asymmetry": 0.94}, "Se": {"Vzz_1e21_V_per_m2": 43.6, "asymmetry": 0.55}, "S1": {"Vzz_1e21_V_per_m2": 18.7, "asymmetry": 0.54, "isotope": "33S", "quadrupole_coupling_size_MHz": 31.3, "highest_NQR_line_MHz": 16.4}, "S2": {"Vzz_1e21_V_per_m2": 18.6, "asymmetry": 0.55, "isotope": "33S", "quadrupole_coupling_size_MHz": 31.2, "highest_NQR_line_MHz": 16.4}}}, "ground_state": {"method": "r²SCAN", "program": "dft", "energy_above_hull_meV_per_atom": 6, "magnetic_order": "none"}, "notes_on_the_results": {"notes": ["Where the asymmetry is near 1, Vzz's sign and axis say little."]}, "run_times": {"this_property": ["r²SCAN single point with electric field gradients (8 atoms, 192 k-points): 34 s on 4 vCPUs (Intel Xeon)."]}}